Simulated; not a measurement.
{"formula": "Mg6NiO8", "space_group": "Fm-3m", "property": "pair of antisites", "of": {"defect": "Mg and Ni on each other's sites", "charge": 0}, "method": {"name": "r²SCAN+U (U = 2.4 eV on Ni) supercell, relaxed in a fixed cell", "program": "dft", "known_error": "It wasn't checked against measurement; in our tests larger cells changed it by up to 0.52 eV, and may change it by more where the two atoms aren't neighbours or leave their sites."}, "notes": ["Two nearby atoms of unlike elements, from among Mg and Ni, were exchanged in a supercell of 90 atoms that repeats every 10.2 Å, and all atoms were relaxed in the fixed cell.", "Only the neutral defect was calculated, though in a crystal with a gap a charged one may cost less.", "The remaining notes are on the crystal's structure and ground state.", "In a compound of low-spin Fe, Co or Ni without moments, the gap in r²SCAN+U can be too wide as well as too narrow."], "caution": "Some of these results are doubtful; see the notes after them.", "values": {"energy_to_exchange_two_nearby_atoms_eV": 2.58}, "structure": {"cell": {"a": 8.327}, "sites": [["Mg", "24d", 0, 0.25, 0.25], ["Ni", "4a", 0, 0, 0], ["O", "8c", 0.25, 0.25, 0.25], ["O", "24e", 0.2275, 0, 0]], "relaxed_in": "r²SCAN+U (U = 2.4 eV on Ni)", "starting_structure": "a calculated one from the Alexandria database"}, "ground_state": {"method": "r²SCAN+U", "program": "dft", "energy_above_hull_meV_per_atom": 0, "magnetic_order": "none"}, "notes_on_the_results": {"notes": ["The pair is Mg–Ni (2.94 Å), whose exchange takes 2.58 eV.", "The mean distance to the atoms that were nearest to each site goes from 2.09 to 1.93 Å with Ni on Mg's site (6 O) and from 1.89 to 2.05 Å with Mg on Ni's site (6 O).", "The crystal's gap in r²SCAN+U is 2.06 eV, and the swap leaves 6.0 electrons in it, about 0.4 eV above the valence band, and 2.0 empty states in it, about 1.7 eV above the valence band. Further empty levels lie down to about 0.2 eV under the conduction band, and further filled levels lie up to about 0.2 eV above the valence band.", "With a U, electrons can settle in several states. Those beside the swap weren't fully searched, and no start moved an electron between atoms, so a lower state may have been missed.", "A learned potential (PET-OMat) gave DFT its first guess, and found no other low minimum by pushing the atoms around this pair, leaving aside any in which it goes back."]}, "run_times": {"this_property": ["The learned potential PET-OMat, relaxations of a supercell with an antisite pair (90 atoms, 1 defect position): 26 s on 16 vCPUs (Intel Xeon).", "r²SCAN+U relaxation in a fixed cell, 2 runs (90 atoms, 8 k-points): 23 s (5 steps) and 56 s (6 steps) on 16 vCPUs.", "r²SCAN+U single point, 3 runs (90 atoms): from 27 s to 72 s (both of those: 8 k-points, spin-polarised) on 16 vCPUs, summing to 2.8 min.", "r²SCAN+U single point, 2 runs (15 atoms): 11 s (48 k-points) and 20 s (162 k-points) on 4 vCPUs (Intel Xeon).", "Together these used 74 vCPU-minutes.", "Its runs, timed or not, include those on the perfect crystal."]}}